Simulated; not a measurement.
{"formula": "Y3RhPt2In2Sn", "space_group": "Amm2", "property": "Bader charges", "method": {"name": "r²SCAN, with Bader's analysis of the density", "program": "our DFT code", "known_error": "In our tests on over 100 crystals, our DFT code's and VASP's mean charges of an element differed by 0.01 e in the median, and by about 0.3 e at most, in perchlorates, where our DFT code's match a calculation with all the electrons."}, "notes": ["A Bader charge is not an oxidation state: in a salt it's usually smaller, and in an alloy it also counts how the atoms share the space.", "Our own script averages the atoms' charges, and gives any maximum of the density on a bond between two like atoms of a non-metal or metalloid to those atoms.", "Electrons between the atoms, as in an electride, count as an atom's unless the density has a maximum there.", "The values leave out spin–orbit coupling."], "values": {"mean_charges_e": {"Y": 1.73, "Rh": -1.27, "Pt": -1.88, "In": -0.03, "Sn": -0.1}, "mean_basin_volumes_Å3": {"Y": 15.2, "Rh": 22.3, "Pt": 28.7, "In": 22.1, "Sn": 23.2}}, "structure": {"cell": {"a": 3.796, "b": 13.268, "c": 7.653}, "sites": [["Y", "2a", 0, 0, 0], ["Y", "4d", 0, 0.2037, 0.391], ["Rh", "2a", 0, 0, 0.5855], ["Pt", "4e", 0.5, 0.1664, 0.0952], ["In", "4e", 0.5, 0.1284, 0.7232], ["Sn", "2b", 0.5, 0, 0.337]], "relaxed_in": "r²SCAN", "starting_structure": "a calculated one from the Open Quantum Materials Database"}, "ground_state": {"method": "r²SCAN", "program": "our DFT code", "energy_above_hull_meV_per_atom": 0, "magnetic_order": "none"}, "run_times": {"this_property": ["Our DFT code, r²SCAN single point with Bader charges (9 atoms, 480 k-points): 56 s on 4 vCPUs (AMD EPYC)."]}}